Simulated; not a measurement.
{"formula": "CaPdGaSn", "space_group": "R3m", "property": "plasma frequency and Fermi velocity", "method": {"name": "r²SCAN", "program": "The DFT code and BoltzTraP2 26.3.1", "known_error": "In our tests on 28 metals, its plasma frequencies missed the measured ones by 13% in the median and were mostly too high, most of all in the magnets Fe and FeSn, at 1.7 and 2.6 times the measured."}, "notes": ["BoltzTraP2 interpolated the bands from 264 irreducible k-points. The sums over the Fermi surface are at 300 K, without spin–orbit coupling. The plasma frequency is Drude's, unscreened. All electrons are taken to have one mean free path λ, which isn't calculated. Correlations that make electrons heavier are left out."], "structure": {"cell": {"a": 4.362, "c": 16.608}, "sites": [["Ca", "3a", 0, 0, 0], ["Pd", "3a", 0, 0, 0.1961], ["Ga", "3a", 0, 0, 0.5559], ["Sn", "3a", 0, 0, 0.7933]], "relaxed_in": "r²SCAN", "starting_structure": "a calculated one from the Alexandria database"}, "values": {"plasma_frequency_eV": 4.96, "rms_fermi_velocity_1e5_m_per_s": 7.61, "resistivity_times_mean_free_path_1e-16_ohm_m2": 16.4, "lowest_plasma_frequency_eV": 4.0, "highest_plasma_frequency_eV": 5.38, "resistivity_times_mean_free_path_along_best_axis_1e-16_ohm_m2": 14.3, "resistivity_times_mean_free_path_along_worst_axis_1e-16_ohm_m2": 23.0}, "ground_state": {"method": "r²SCAN", "program": "dft", "energy_above_hull_meV_per_atom": 46, "magnetic_order": "none"}, "notes_on_the_results": {"notes": ["The plasma frequency is 5.38 eV in the ab plane and 4.00 along c, with a root mean square of 4.96. On their own k-mesh, these sums have 0.37 states per eV and atom at the Fermi level.", "The resistivity times λ is 14.3 × 10⁻¹⁶ Ω m² in the ab plane and 23.0 along c, with a harmonic mean of 16.4."]}, "run_times": {"this_property": ["r²SCAN single point with band energies, 3 runs (4 atoms, 675 k-points): from 16 s (bands at 101 k-points) to 21 s (bands at 264 k-points) on 4 vCPUs (AMD EPYC), summing to 55 s.", "BoltzTraP2, band interpolation and Boltzmann transport, 2 runs (4 atoms, 4 bands): 9 s (264 irreducible k-points) and 10 s (101 irreducible k-points) on 4 vCPUs (AMD EPYC).", "Together these used 4.9 vCPU-minutes."]}}